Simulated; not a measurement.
{"property": "formation energy and charge levels of a defect in a 2D semiconductor or insulator", "host": "monolayer h-BN (honeycomb)", "formula": "BN", "defect": "Ni on a site of N", "symbol": "Ni_N", "series": ["Atoms on a site of N, in monolayer h-BN, with what is put in changing", "Monolayers with Ni on the site of an anion, with the host changing"], "method": "Plane-wave PAW DFT in our DFT code, on a free-standing monolayer that repeats only in its plane, with no symmetry and no vibrations. r²SCAN+rVV10 made 53 rough relaxations in a cell of 50 sites at one k-point, from different sites, remade bonds, random moves and net spins, and from the lowest neutral shapes among 120 relaxations in the learned potential PET-MAD and in another. r²SCAN+rVV10 relaxed the lowest few at each charge in the main cell of 162 sites at Γ, and HSE06, which has no dispersion here, relaxed the lowest few of those, and each charge's shape at the next. r²SCAN+rVV10 also tried HSE06's lowest. rev-vdW-DF2 relaxed only r²SCAN+rVV10's lowest, or failing that HSE06's. Each of these three functionals has its own lattice, which is held. Forces were brought under 0.025 eV/Å. The charges from −2 to +2 were tried. The screened hybrid is a single point on HSE06's structure. It is r²SCAN with a share of exact exchange that follows the sheet's calculated screening, from 18% at short range to 100% at long range. Spin–orbit coupling is only in the values that name it, which are single points with any moment along the normal. Each listed charge's lowest state in the main cell was tested by our DFT code's search for lower electronic states. A charged cell is corrected to a lone defect by our own form of the dielectric-slab correction (after Komsa and others, Phys. Rev. X 4, 031044), with r²SCAN+rVV10's static polarisabilities and the far atoms' potentials.", "lab_check_and_known_error": "This kind missed its lab check for levels, sites and ionisation energies, and passed it for the type of doping. The levels were measured by tunnelling in Mo and W dichalcogenides on substrates, while these sheets are free, and are themselves uncertain by 0.1 to 0.35 eV. With spin–orbit shifts added, HSE06's one-electron levels missed 21 measured depths by 0.30 eV on average (14% of the gap, against a mark of 10%), mostly by being shallower, and ordered 87% of clearly different pairs rightly. Its charge transition levels missed 12 by 0.29 eV (15%), the screened hybrid's by 0.27 (14%), and both ordered only 55% rightly. HSE06 had the measured type of doping in 24 of 26 cases, and the site, shape or spin in 10 of 14, some of them measured on thicker crystals, and two hosts' ionisation energies missed by 3% on average. Before doubtful measurements were set aside those were 25 of 29, 10 of 15 and, for three hosts, 6%. No formation energy was checked against a measurement. In r²SCAN+rVV10, and mostly in Mo and W dichalcogenides, a cell about twice as large moved formation energies and levels by 0.02 eV on average (under 1% of the mean energy or gap), though a shallow carrier's can move by 0.2. In that functional VASP repeated 49 formation energies to 0.02 eV on average (0.7% of their mean size), and 99 levels to under 0.01 eV (0.3% of the gap). In 59 cases from across this kind, a search with three times the starts found an HSE06 state that was over 0.1 eV lower (4% of a typical gap) at 10 of 195 charges, by up to 0.85 eV, though at none in a Mo or W dichalcogenide.", "definitions": "A defect counts as named while its guests stay near their sites and no other atom leaves its own by most of a bond. Other defects of the same atoms, such as swaps, weren't searched in full. Charge transition levels are thermodynamic, between the lowest shapes and spins found at each charge, and include the weakly screened energy of charging a sheet in vacuum. Of the band gaps, only the screened hybrid's and G₀W₀'s have that energy too, so a level just beyond another method's edge (a negative depth) can be inside a free sheet's gap. The screened hybrid's depths can be a few tenths of an eV too large, as its gap is mostly wider than G₀W₀'s and lacks spin–orbit coupling. A substrate or a dielectric would narrow the gap, and make donors and acceptors shallower. A carrier spreads over the cell if its mean weight on the outer half of the atoms is over 60% of that on all. A charge that is only such a carrier isn't counted, and a method that doesn't hold a charge has no value for its levels. A defect that is positive at mid-gap acts as a donor, and one that is negative as an acceptor, while a neutral one may still be a deep trap. There two charges are given where a level lies within 0.1 eV, and a neutral defect's spread carrier counts as given up. The screening length is 2π times the in-plane polarisability. One-electron levels are Kohn–Sham eigenvalues above that method's valence band, aligned by the far atoms with no charge correction. They're among the ten bands on either side of the last filled one, less those that spread over the cell. Without spin or spin–orbit coupling each holds two electrons. HSE06's solid reservoirs have r²SCAN+rVV10's cells, which are scaled to its own minimum unless they hold layers, chains or molecules. In a limit that is rich in one of the host's elements, the monolayer sets the other's, and no further compound is considered. A method in which the monolayer is unstable against its elements has no such limits. Heights count from the bent sheet, and nearest atoms are in Å from the defect's middle, with z along the normal. Moments are Hirshfeld's. A small v is a vacancy.", "notes": ["The bottom of this sheet's conduction band is a weakly bound state near the vacuum level, so depths from it are less sure.", "The functionals differ over magnetic metals, and HSE06 suits them least, so formation energies from metallic Ni are less sure, though the levels don't rest on that. In HSE06, r²SCAN+rVV10 and rev-vdW-DF2 that metal has 0.9, 0.7 and 0.6 μB, and a cohesion of 3.4, 4.8 and 4.9 eV an atom.", "Ni_N(+1) bends or strains the whole cell, so its energy depends on the cell's size.", "At the charge +2, r²SCAN+rVV10 didn't hold a further hole at the defect.", "At the charge -2, r²SCAN+rVV10 didn't hold a further electron at the defect."], "host_values": {"lattice_constants_Å": {"HSE06": [2.495], "r²SCAN+rVV10": [2.499], "rev-vdW-DF2": [2.509]}, "bonds_in_HSE06_Å": {"B–N": [1.44]}, "band_gap_eV": {"HSE06": 5.67, "screened hybrid": 7.72, "r²SCAN+rVV10": 5.21, "rev-vdW-DF2": 4.36, "r²SCAN+rVV10 with spin–orbit coupling": 5.21, "G₀W₀ from r²SCAN, on HSE06's structure": 7.34}, "valence_band_from_the_vacuum_eV": {"HSE06": -6.57, "screened hybrid": -7.85, "r²SCAN+rVV10": -6.04, "rev-vdW-DF2": -5.97, "r²SCAN+rVV10 with spin–orbit coupling": -6.04}, "static_screening_length_in_r²SCAN+rVV10_Å": 8.6, "formation_energy_eV_per_formula_unit": {"HSE06": -2.67, "r²SCAN+rVV10": -2.69, "rev-vdW-DF2": -2.55}}, "formation_energy_when_neutral_eV": {"from fcc Ni and N₂ gas": {"HSE06": 7.65, "r²SCAN+rVV10": 7.92, "rev-vdW-DF2": 7.45}, "on the two limits": "They are lower bounds, since a guest's own compounds with the host's elements may form first, which can raise them by several eV.", "B-rich, with Ni from fcc Ni": {"HSE06": 4.98, "r²SCAN+rVV10": 5.23, "rev-vdW-DF2": 4.9}, "N-rich, with Ni from fcc Ni": {"HSE06": 7.65, "r²SCAN+rVV10": 7.92, "rev-vdW-DF2": 7.45}}, "charge_with_the_Fermi_level_at_mid_gap": {"HSE06": "0", "screened hybrid": "0", "r²SCAN+rVV10": "0", "rev-vdW-DF2": "0"}, "charges_stable_within_the_gap": {"HSE06": [1, 0, -1], "screened hybrid": [1, 0, -1]}, "charge_transition_levels": [{"transition": "(+1/0)", "from_the_vacuum_eV": {"HSE06": -4.38, "screened hybrid": -4.48, "r²SCAN+rVV10": -4.48, "rev-vdW-DF2": -4.61, "r²SCAN+rVV10 with spin–orbit coupling": -4.48}, "above_the_valence_band_eV": {"HSE06": 2.19, "screened hybrid": 3.36, "r²SCAN+rVV10": 1.56, "rev-vdW-DF2": 1.36, "r²SCAN+rVV10 with spin–orbit coupling": 1.56}, "below_the_conduction_band_eV": {"HSE06": 3.48, "screened hybrid": 4.36, "r²SCAN+rVV10": 3.65, "rev-vdW-DF2": 3.0, "r²SCAN+rVV10 with spin–orbit coupling": 3.65}}, {"transition": "(0/-1)", "from_the_vacuum_eV": {"HSE06": -1.63, "screened hybrid": -1.54, "r²SCAN+rVV10": -1.57, "rev-vdW-DF2": -1.99, "r²SCAN+rVV10 with spin–orbit coupling": -1.57}, "above_the_valence_band_eV": {"HSE06": 4.93, "screened hybrid": 6.3, "r²SCAN+rVV10": 4.47, "rev-vdW-DF2": 3.98, "r²SCAN+rVV10 with spin–orbit coupling": 4.47}, "below_the_conduction_band_eV": {"HSE06": 0.73, "screened hybrid": 1.42, "r²SCAN+rVV10": 0.74, "rev-vdW-DF2": 0.38, "r²SCAN+rVV10 with spin–orbit coupling": 0.74}}], "agreement_of_the_methods": "HSE06, r²SCAN+rVV10 and rev-vdW-DF2 agree on the sign of the formation energy from the elements, and span 0.47 eV, or 6% of the largest. HSE06, screened hybrid, r²SCAN+rVV10 and rev-vdW-DF2 agree on its charge at mid-gap. From the vacuum, the 4 functionals' (+1/0) levels span 0.23 eV, or 4% of HSE06's gap. From the vacuum, the 4 functionals' (0/-1) levels span 0.45 eV, or 8% of HSE06's gap.", "states": [{"charge": 1, "method": "HSE06", "net_spin_μB": 0, "structure": "One Ni lies 1.23 Å along the normal from a site of N, with 3 B at 1.90 Å. The sheet bends by 0.5 Å across the cell.", "Bader_charges_e": ["Ni -0.28"], "one_electron_levels_in_the_gap_eV": {"HSE06": ["2.91: empty, 49% on Ni, 37% on B, 14% on N", "3.88 (×2): empty, 41% on B, 41% on Ni, 17% on N", "5.09: empty, 54% on B, 24% on Ni, 22% on N"], "r²SCAN+rVV10 with spin–orbit coupling": ["2.16 (×2): empty", "2.91 (×2): empty", "2.95 (×2): empty", "4.50 (×2): empty", "4.99 (×4): empty", "5.19 (×2): empty"]}, "charge_correction_eV": 0.93, "nearest_atoms": ["Ni 0.00 0.00 -1.71", "B 0.00 -1.55 -0.61", "B -1.34 0.77 -0.61", "B 1.34 0.77 -0.60", "N -1.26 2.17 -0.42", "N 1.26 -2.17 -0.42", "N 2.51 0.00 -0.42", "N 1.26 2.17 -0.42", "N -2.51 0.00 -0.42", "N -1.26 -2.17 -0.42", "B 2.51 -1.45 -0.37", "B 0.00 2.90 -0.37", "B -2.51 -1.45 -0.37"]}, {"charge": 0, "method": "HSE06", "net_spin_μB": 1, "structure": "One Ni lies 1.32 Å along the normal from a site of N, with 3 B at 1.89 Å. The sheet bends by 0.4 Å across the cell.", "largest_moments_μB": ["Ni 0.56", "B 0.08", "B 0.08", "B 0.08"], "Bader_charges_e": ["Ni -0.59"], "one_electron_levels_in_the_gap_eV": {"HSE06": ["2.92: up, filled, 50% on Ni, 36% on B, 14% on N", "5.00 (×2): up, empty, 42% on Ni, 40% on B, 18% on N", "5.54: up, empty, 49% on B, 28% on N, 23% on Ni", "0.05: down, filled, 62% on N, 27% on Ni, 11% on B", "4.40: down, empty, 47% on B, 40% on Ni, 13% on N", "5.31 (×2): down, empty, 41% on B, 40% on Ni, 18% on N"], "r²SCAN+rVV10 with spin–orbit coupling": ["0.08 (×2): filled", "0.19 (×2): filled", "0.31 (×2): filled", "2.50: filled", "3.68: empty", "4.04: empty", "4.07: empty", "4.33: empty", "4.37: empty", "4.95: empty"]}, "nearest_atoms": ["Ni 0.00 0.00 -1.74", "B 0.00 -1.47 -0.56", "B -1.27 0.74 -0.56", "B 1.27 0.74 -0.56", "N -1.24 2.16 -0.34", "N 1.25 -2.16 -0.34", "N 2.49 0.00 -0.34", "N 1.24 2.16 -0.34", "N -1.25 -2.16 -0.34", "N -2.50 0.00 -0.35", "B 2.50 -1.44 -0.30", "B 0.00 2.89 -0.29", "B -2.50 -1.44 -0.30"]}, {"charge": -1, "method": "HSE06", "net_spin_μB": 0, "structure": "One Ni lies 1.46 Å along the normal from a site of N, with 3 B at 1.90 Å. The sheet bends by 0.4 Å across the cell.", "Bader_charges_e": ["Ni -0.70"], "one_electron_levels_in_the_gap_eV": {"HSE06": ["0.42: filled, 86% on N, 14% on B", "0.77 (×2): filled, 64% on Ni, 19% on N, 18% on B", "1.16 (×3): filled, 80% on Ni, 12% on N, 8% on B", "4.11: filled, 44% on B, 43% on Ni, 13% on N"], "r²SCAN+rVV10 with spin–orbit coupling": ["0.40 (×2): filled", "0.83 (×2): filled", "0.87 (×2): filled", "1.62 (×2): filled", "1.72 (×2): filled", "1.85 (×2): filled", "3.88 (×2): filled"]}, "charge_correction_eV": 0.96, "nearest_atoms": ["Ni 0.00 0.00 -1.78", "B 0.00 -1.37 -0.46", "B 1.19 0.69 -0.47", "B -1.19 0.69 -0.47", "N 1.23 2.15 -0.24", "N -1.25 -2.14 -0.24", "N -1.23 2.15 -0.24", "N 1.25 -2.14 -0.24", "N 2.48 -0.01 -0.24", "N -2.48 -0.01 -0.24", "B 0.00 2.88 -0.19", "B 2.49 -1.44 -0.19", "B -2.49 -1.44 -0.19"]}], "run_times": ["r²SCAN+rVV10 single point in our DFT code (50 atoms): 9 s on 4 vCPUs (AMD EPYC).", "r²SCAN+rVV10 rough relaxations of the search, up to eight in turn, in our DFT code, 14 runs (50 atoms): 52 to 7,029 s each on 4 vCPUs (AMD EPYC, Intel Xeon).", "relaxations with a learned potential, and not DFT (50 atoms): 7 s on one shared H100.", "relaxations with the learned potential PET-MAD, and not DFT (50 atoms): 116 s on 16 vCPUs (AMD EPYC).", "r²SCAN+rVV10 single point in our DFT code, 5 runs (162 atoms): 28 to 152 s each on 16 vCPUs (AMD EPYC, Intel Xeon).", "r²SCAN+rVV10 relaxation in our DFT code, 5 runs (162 atoms): 97 to 1,170 s each on 16 vCPUs (AMD EPYC, Intel Xeon).", "HSE06 single point in our DFT code (162 atoms): 16 s on one H200.", "HSE06 relaxation in our DFT code, 3 runs (162 atoms): 13 to 21 s each on one H200.", "HSE06 search for a lower electronic state in our DFT code, 3 runs (162 atoms): 32 to 46 s each on one H200.", "r²SCAN+rVV10 search for a lower electronic state in our DFT code, 3 runs (162 atoms): 174 to 241 s each on 16 vCPUs (AMD EPYC).", "screened hybrid single point in our DFT code (162 atoms): 33 s on one H200.", "screened hybrid single point with a search for a lower electronic state in our DFT code, 3 runs (162 atoms): 42 to 108 s each on one H200.", "rev-vdW-DF2 single point in our DFT code (162 atoms): 27 s on 16 vCPUs (AMD EPYC).", "rev-vdW-DF2 relaxation with a search for a lower electronic state in our DFT code, 3 runs (162 atoms): 95 to 142 s each on 16 vCPUs (AMD EPYC, Intel Xeon).", "r²SCAN+rVV10 spin–orbit single point in our DFT code (162 atoms): 14 s on one H200.", "r²SCAN+rVV10 spin–orbit single point with a search for a lower electronic state in our DFT code, 3 runs (162 atoms): 13 to 22 s each on one H200."]}